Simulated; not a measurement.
{"formula": "Y(NH3)(BH4)3", "space_group": "Cmc2_1", "property": "band gap under pressure", "method": {"name": "r²SCAN+rVV10, from cells of slightly less and more volume with the shape and atoms relaxed, at 0 K", "program": "dft", "known_error": "In our tests of r²SCAN on nine mostly stiff crystals without moments, the gap's dE/d ln V was on average 1.0 eV from the measured one and its dE/dP 7 meV per GPa, though a soft crystal's error per GPa can be many times that."}, "notes": ["Its molecules, chains or layers are only weakly bound to one another, so the modulus, and any slope per GPa, is rough.", "The remaining notes are on the crystal's structure and ground state.", "The gap in r²SCAN+rVV10 is typically 20 to 30% too narrow, by our tests."], "caution": "Some of these results are doubtful; see the notes after them.", "structure": {"cell": {"a": 7.768, "b": 7.661, "c": 11.564}, "sites": [["N", "4a", 0, 0.2343, -0.0099], ["H", "4a", 0, 0.0854, 0.3421], ["H", "4a", 0, 0.1031, 0.9744], ["H", "4a", 0, 0.1653, 0.5079], ["H", "8b", 0.1052, 0.283, 0.9486], ["H", "8b", 0.1272, 0.2993, 0.3842], ["H", "8b", 0.1276, 0.0266, 0.1714], ["H", "8b", 0.1488, 0.4858, 0.5927], ["H", "8b", 0.1642, 0.4769, 0.7688], ["H", "8b", 0.2065, 0.2673, 0.674], ["Y", "4a", 0, 0.2939, 0.1988], ["B", "4a", 0, 0.21, 0.4087], ["B", "8b", 0.2231, 0.4259, 0.6766]], "relaxed_in": "r²SCAN+rVV10", "starting_structure": "a calculated one from the Materials Project"}, "values": {"gap_slope_with_pressure_meV_per_GPa": null, "gap_slope_with_log_volume_eV": null, "least_direct_gap_slope_with_log_volume_eV": 1.04, "hydrostatic_bulk_modulus_GPa": 13.3}, "ground_state": {"method": "r²SCAN+rVV10", "program": "dft", "energy_above_hull_meV_per_atom": 8, "band_gap_eV": 5.08, "magnetic_order": "none"}, "notes_on_the_results": {"notes": ["With 2% less and more volume (steps of 0.02 in ln V), and the shape and atoms relaxed, the pressure changes by +0.29 and −0.24 GPa, which is a bulk modulus of 13.3 GPa. Each 1% of volume changes a by 0.11%, b by 0.06% and c by 0.82%.", "The r²SCAN+rVV10 gap changes by −26 meV when squeezed and by +15 meV when stretched. Those make no single slope. The squeezed side alone gives a dE/d ln V of 1.32 eV and the stretched side 0.76, and neither counts as a result.", "The least direct gap changes by −22 meV when squeezed and by +20 meV when stretched, so its dE/d ln V is 1.04 eV and its dE/dP is −77.7 meV per GPa.", "Its elastic constants didn't settle whether the structure is mechanically stable, and these results are for it with its symmetry kept."]}, "run_times": {"this_property": ["r²SCAN+rVV10 relaxation in a fixed cell, 6 runs (40 atoms, 144 k-points): from 15 s (1 step) to 27 s (6 steps) on 16 vCPUs (AMD EPYC), summing to 2.0 min.", "r²SCAN+rVV10 single point with band energies, 3 runs (40 atoms, 36 k-points, bands at 20 k-points): 9 to 10 s each on 16 vCPUs (AMD EPYC), summing to 28 s.", "Together these used 39 vCPU-minutes."]}}